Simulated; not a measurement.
{"formula": "Sr3CeS7", "space_group": "Imm2", "property": "Bader charges", "method": {"name": "r²SCAN+rVV10, with Bader's analysis of the density", "program": "our DFT code", "known_error": "In our tests on over 100 crystals, our DFT code's and VASP's mean charges of an element differed by 0.01 e in the median, and by about 0.3 e at most, in perchlorates, where our DFT code's match a calculation with all the electrons."}, "notes": ["Sites are numbered by element in the order of the structure's list, and are given only where an element's atoms differ by 0.05 e or more.", "A Bader charge is not an oxidation state: in a salt it's usually smaller, and in an alloy it also counts how the atoms share the space.", "Our own script averages the atoms' charges, and gives any maximum of the density on a bond between two like atoms of a non-metal or metalloid to those atoms.", "The remaining notes are on the crystal's structure and ground state.", "r²SCAN leaves the 4f electron of trivalent Ce at the Fermi level, which can make an insulator a metal. A partly filled 4f shell has several states in r²SCAN, and a calculation can end in one that is up to 0.1 eV per atom above the lowest.", "The gap in r²SCAN+rVV10 is typically 20 to 30% too narrow, by our tests."], "caution": "The crystal's structure or ground state is in some doubt; see the notes after the results.", "values": {"mean_charges_e": {"Sr": 1.54, "Ce": 1.95, "S": -0.94}, "charges_of_unlike_sites_e": {"S1": -1.25, "S2": -0.67, "S3": -1.31, "S4": -0.68}, "mean_basin_volumes_Å3": {"Sr": 18.7, "Ce": 17.6, "S": 28.7}}, "structure": {"cell": {"a": 5.426, "b": 11.505, "c": 8.799}, "sites": [["Sr", "2a", 0, 0, 0], ["Sr", "4d", 0, 0.261, 0.2952], ["Ce", "2b", 0, 0.5, 0.9084], ["S", "2a", 0, 0, 0.3452], ["S", "4c", 0.3076, 0, 0.709], ["S", "4d", 0, 0.2638, 0.9494], ["S", "4d", 0, 0.4095, 0.6042]], "relaxed_in": "r²SCAN+rVV10", "starting_structure": "a calculated one, made by putting other elements into a structure from the Materials Project or the Crystallography Open Database and relaxing it with the learned potential PET-OMat"}, "ground_state": {"method": "r²SCAN+rVV10", "program": "our DFT code", "energy_above_hull_meV_per_atom": 3, "magnetic_order": "none"}, "notes_on_the_results": {"notes": ["The remaining notes are on the crystal's structure and ground state.", "Its Ce comes out tetravalent, with no moment, which is doubtful in a compound without N, O, F or Cl: in our tests Ce was trivalent in all 30 such compounds that had a gap and a measured structure, though most of their formulas ask for that. So the real crystal, if it exists, may have moments on Ce, and then a narrower gap or none, whatever the method's usual error."]}, "run_times": {"this_property": ["Our DFT code, r²SCAN+rVV10 single point with Bader charges (11 atoms, 192 k-points): 47 s on 4 vCPUs (AMD EPYC)."]}}